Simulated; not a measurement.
{"formula": "KNa2Bi", "space_group": "Fm-3m", "property": "orbital make-up of the electronic states", "method": {"name": "r²SCAN+rVV10, with Löwdin's projections of the states", "program": "our DFT code", "known_error": "In our tests on 61 crystals, our DFT code and VASP agreed within 0.05 eV on a centre and 1 point on a share nine times in ten, but another choice of orbitals often changes a share by 10 to 60% of itself, and typically moves a centre by 0.1 eV, or by 0.3 for an early metal's d and 0.7 for a metal's p."}, "notes": ["Our DFT code projects the states on free atoms' orbitals, made orthogonal by Löwdin's method, and our own script averages over energy, so counts and shares are approximate.", "A shell's centre is the mean energy of the middle 80% of its filled states, over all its element's atoms, and its marks are the means around their 10% and 90% points. Its count includes its share of the bonds, so a formally empty shell has one too.", "Energies are from the valence-band top, and states are counted down to −17 eV. A shell may have gaps between its marks, so its centre is a mean and needn't be a level. Weight in a distant band can pull a mark far out, and the centre too.", "The shares of the highest filled and the lowest empty state are means over any states that are degenerate with them. Those within 0.3 eV can differ, since a flatter band nearby can outweigh that state.", "These states are calculated without spin–orbit coupling, which would split Bi 6p, and could mix or swap the make-up of the band edges.", "The remaining notes are on the crystal's structure and ground state.", "The ground state's two gaps alone don't show whether spin–orbit coupling has inverted the bands.", "Without spin–orbit coupling, the gap in r²SCAN+rVV10 of a compound of Pb, Bi or Po can be far wider than the real one, as it is in PbTe and Bi₂Te₃.", "With spin–orbit coupling a gap in r²SCAN+rVV10 is usually too narrow, unless the bands are inverted, so it needn't be nearer the real one than the gap without."], "caution": "Some of these results are doubtful; see the notes after them.", "values": {"filled_shells": {"K 3p": {"electrons_per_atom": 6.0, "centre_eV": -15.2, "lower_mark_eV": -15.2, "upper_mark_eV": -15.2}, "Bi 6s": {"electrons_per_atom": 1.8, "centre_eV": -9.59, "lower_mark_eV": -9.7, "upper_mark_eV": -9.3}, "Bi 6p": {"electrons_per_atom": 4.7, "centre_eV": -1.03, "lower_mark_eV": -2.0, "upper_mark_eV": -0.4}}, "shares_within_0.3_eV_of_the_valence_band_top_percent": {"Bi 6p": 96, "the rest": 4}, "shares_within_0.3_eV_of_the_conduction_band_bottom_percent": {"Bi 6s": 27, "Bi 6p": 12, "the rest": 61}, "shares_of_the_highest_filled_state_percent": {"Bi 6p": 98, "the rest": 2}, "shares_of_the_lowest_empty_state_percent": {"Bi 6s": 31, "the rest": 69}}, "structure": {"cell": {"a": 7.811}, "sites": [["K", "4a", 0, 0, 0], ["Na", "8c", 0.25, 0.25, 0.25], ["Bi", "4b", 0.5, 0.5, 0.5]], "relaxed_in": "r²SCAN+rVV10", "starting_structure": "a calculated one from the Materials Project"}, "ground_state": {"method": "r²SCAN+rVV10", "program": "our DFT code", "energy_above_hull_meV_per_atom": 0, "magnetic_order": "none"}, "notes_on_the_results": {"notes": ["The highest energy at which K 3p holds most of the states is −15.17 eV, and the next band begins 5.35 eV above that.", "At the conduction-band bottom the band is so light that few k-points lie near it, so the shares within 0.3 eV of it may be off by 10 points.", "The rest of the states lies in shells that aren't named, such as most elements' outer s, or in no orbital, as between the atoms. At the conduction-band bottom it is so large that the named shells are a poor description. Most metals' empty p shells aren't projected on, so their neighbours' counts and shares take in part of that weight."]}, "run_times": {"this_property": ["Our DFT code, r²SCAN+rVV10 single point with density of states (4 atoms, 7×7×7 k-mesh, 12×12×12 k-mesh for the density of states): 14 s on 4 vCPUs (Intel Xeon)."]}}